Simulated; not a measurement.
{"formula": "PdSn", "space_group": "Pnma", "property": "Seebeck coefficient against doping and temperature", "of": {"carriers": "holes"}, "method": {"name": "Boltzmann equation at a constant relaxation time, on r²SCAN's bands with spin–orbit coupling", "program": "The DFT code and BoltzTraP2 26.3.1", "known_error": "In our tests on six undoped semimetals at 300 K, it had the wrong sign in four, and missed the measured coefficients by 9 to 177 μV/K. In later tests with the DFT code on ScAs and WSi₂, whose bands overlap by over 1 eV, it had the right signs, and missed their small coefficients by up to 7 μV/K. Our only test on a doped crystal whose bands overlap by over 0.1 eV in r²SCAN was Cu₃SbSe₄, which is really a semiconductor, and there it missed measured coefficients by up to 340 μV/K."}, "notes": ["Each mass is that of one parabolic band with as many holes and the same conductivity or Seebeck coefficient. Those are of the holes alone, and count the undoped crystal's own among them. The Seebeck mass is null where no such band was found.", "The values without an axis are for grains of all orientations side by side.", "While one sign of carrier conducts, the coefficient depends on how the relaxation time changes with energy, and not on its length. The second set of values has scattering in proportion to the density of states, which in doped crystals missed measurements by more, nearly always falling short, and sometimes had the wrong sign. Among undoped semimetals it had the measured sign in CoSi, NbP, NbAs, TaAs and ScAs, but on r²SCAN's bands not in Fe₂VAl.", "Doping only moves the Fermi level in the static crystal's bands, which is crude at 10²¹ per cm³. Phonon drag and polarons are left out, and whether the crystal can be so doped or so heated isn't calculated."], "caution": "Some of these results are doubtful; see the notes after them.", "structure": {"cell": {"a": 6.095, "b": 3.945, "c": 6.478}, "sites": [["Pd", "4c", 0.009, 0.25, 0.1924], ["Sn", "4c", 0.1927, 0.25, 0.5916]], "relaxed_in": "r²SCAN", "starting_structure": "a measured one from the Crystallography Open Database"}, "values": {"seebeck_coefficient_microvolt_per_K": null}, "ground_state": {"method": "r²SCAN", "program": "dft", "energy_above_hull_meV_per_atom": 0, "magnetic_order": "none"}, "notes_on_the_results": {"notes": ["The interpolation misses further points by about 19 meV and puts a band edge 48 meV beyond every calculated level, which is more than our check allows. So the figures are only a guide, and aren't counted as this crystal's values.", "The undoped crystal's own electrons and holes change the coefficient by 10 μV/K or more up to 10²¹ per cm³ at 300 K, up to 10²¹ at 600 K and up to 10²¹ at 900 K, and the second set's often at heavier doping and lower temperature too. Those values, of which some even have their sign reversed, hang on the overlap, and on giving electrons and holes the same relaxation time.", "The bands have an overlap of 2.15 eV, against an overlap of 2.16 eV without spin–orbit coupling. A narrow gap or an overlap can change much with the method, and these results with it.", "Within 0.3 eV of their top, the valence bands have maxima at a point near k = (0.43, 0.02, 0.25) (4 valleys). Here k is in the reciprocal axes of the conventional cell. Valleys with a barrier of under 15 meV between them count as one.", "BoltzTraP2 interpolated the bands from 815 k-points that symmetry leaves distinct, and misses further points in and around the overlap by about 19 meV.", "If the real crystal has a gap, even HSE06 may leave it too narrow or closed, since the structure was relaxed without one, which can move the bonds that set it.", "The undoped values hang on the overlap, and the coefficient above all on the assumption that electrons and holes have the same relaxation time.", "No doping that was calculated gives the coefficient the carriers' own sign, so they have no power factor.", "The remaining notes are on the crystal's structure and ground state.", "Learned potentials relaxed some other structures of this formula and put them higher, and DFT didn't calculate them, so one may still be lower."]}, "run_times": {"this_property": ["r²SCAN+SOC single point with band energies, 4 runs (8 atoms, 350 k-points): from 37 s (bands at 54 k-points) to 94 s (bands at 284 k-points) on 16 vCPUs (AMD EPYC), summing to 4.9 min.", "BoltzTraP2, band interpolation and Boltzmann transport (8 atoms, 11 bands, 815 irreducible k-points): 29 s on 4 vCPUs (Intel Xeon).", "BoltzTraP2, band interpolation and search for valleys (8 atoms, 11 bands, 815 irreducible k-points): 22 s on 4 vCPUs (Intel Xeon).", "Together these used 82 vCPU-minutes."]}}